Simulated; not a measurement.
{"formula": "Ba2MgSi2O7", "space_group": "C2/c", "property": "infrared spectrum", "method": {"name": "r²SCAN, from the harmonic vibrations at Γ and the Born charges", "program": "dft", "known_error": "In our tests of r²SCAN on 200 measured infrared and Raman lines of 41 crystals, half of the frequencies were within 1.6% and nine in ten within 7%, soft ones worst, but no intensity was compared with a measurement."}, "notes": ["By symmetry, the optical modes are 17Ag + 19Bg, seen in Raman spectra alone; and 16Au + 17Bu, seen in infrared spectra alone.", "Only a few kinds of bond are examined in naming a mode's motion, so it may also stretch others.", "The lines are at their harmonic, transverse frequencies. Stability away from Γ wasn't calculated. Intensities are areas, averaged over directions and for a mole of the formula as it's written. A relative one has the largest as 100, and is null where symmetry forbids the line. Brackets give the direction of the field that is absorbed. Only the main shares of the kinetic energy are given.", "The remaining notes are on the crystal's structure and ground state.", "The gap in r²SCAN is typically 20 to 30% too narrow, by our tests."], "structure": {"cell": {"a": 8.429, "b": 10.739, "c": 8.463, "beta": 110.77}, "sites": [["Ba", "8f", 0.2264, 0.0437, 0.4742], ["Mg", "4e", 0, 0.7417, 0.25], ["Si", "8f", 0.1145, 0.2835, 0.1367], ["O", "4e", 0, 0.3343, 0.25], ["O", "8f", 0.0291, 0.3523, 0.9551], ["O", "8f", 0.1105, 0.1337, 0.132], ["O", "8f", 0.1983, 0.1567, 0.7673]], "relaxed_in": "r²SCAN", "starting_structure": "a calculated one from the Materials Project"}, "values": {"infrared_active_lines": 33, "strongest_line_cm-1": 917, "its_intensity_km_per_mol": 1267, "total_intensity_km_per_mol": 7138, "highest_polar_longitudinal_frequency_cm-1": 1054, "lines": [{"frequency_cm-1": 77, "symmetry": "Ag", "relative_intensity": null, "raman_active": true, "kinetic_energy": "Ba 96%"}, {"frequency_cm-1": 77, "symmetry": "Au (∥ b)", "relative_intensity": 0, "raman_active": false, "kinetic_energy": "Ba 96%"}, {"frequency_cm-1": 78, "symmetry": "Bg", "relative_intensity": null, "raman_active": true, "kinetic_energy": "Ba 43%, O 40%"}, {"frequency_cm-1": 88, "symmetry": "Bu (⊥ b)", "relative_intensity": 1, "raman_active": false, "kinetic_energy": "Ba 90%"}, {"frequency_cm-1": 90, "symmetry": "Bg", "relative_intensity": null, "raman_active": true, "kinetic_energy": "Ba 83%"}, {"frequency_cm-1": 101, "symmetry": "Ag", "relative_intensity": null, "raman_active": true, "kinetic_energy": "Ba 93%"}, {"frequency_cm-1": 102, "symmetry": "Bg", "relative_intensity": null, "raman_active": true, "kinetic_energy": "Ba 56%, O 33%"}, {"frequency_cm-1": 105, "symmetry": "Ag", "relative_intensity": null, "raman_active": true, "kinetic_energy": "Ba 89%"}, {"frequency_cm-1": 113, "symmetry": "Bg", "relative_intensity": null, "raman_active": true, "kinetic_energy": "Ba 94%"}, {"frequency_cm-1": 118, "symmetry": "Bu (⊥ b)", "relative_intensity": 12, "raman_active": false, "kinetic_energy": "Ba 39%, O 35%, Si 17%"}, {"frequency_cm-1": 123, "symmetry": "Au (∥ b)", "relative_intensity": 0, "raman_active": false, "kinetic_energy": "Ba 94%"}, {"frequency_cm-1": 125, "symmetry": "Bu (⊥ b)", "relative_intensity": 16, "raman_active": false, "kinetic_energy": "Ba 40%, O 34%, Si 18%"}, {"frequency_cm-1": 145, "symmetry": "Ag", "relative_intensity": null, "raman_active": true, "kinetic_energy": "O 74%, Si 20%", "motion": "turns Si₂O₇ groups"}, {"frequency_cm-1": 153, "symmetry": "Bu (⊥ b)", "relative_intensity": 0, "raman_active": false, "kinetic_energy": "O 92%", "motion": "bends Si₂O₇ groups"}, {"frequency_cm-1": 161, "symmetry": "Bg", "relative_intensity": null, "raman_active": true, "kinetic_energy": "O 50%, Si 34%", "motion": "shifts Si₂O₇ groups"}, {"frequency_cm-1": 169, "symmetry": "Ag", "relative_intensity": null, "raman_active": true, "kinetic_energy": "O 80%", "motion": "bends Si₂O₇ groups"}, {"frequency_cm-1": 171, "symmetry": "Au (∥ b)", "relative_intensity": 19, "raman_active": false, "kinetic_energy": "O 47%, Ba 35%"}, {"frequency_cm-1": 174, "symmetry": "Au (∥ b)", "relative_intensity": 7, "raman_active": false, "kinetic_energy": "O 68%, Si 17%"}, {"frequency_cm-1": 176, "symmetry": "Bg", "relative_intensity": null, "raman_active": true, "kinetic_energy": "O 55%, Si 17%, Mg 15%", "motion": "turns Si₂O₇ groups"}, {"frequency_cm-1": 177, "symmetry": "Bu (⊥ b)", "relative_intensity": 18, "raman_active": false, "kinetic_energy": "O 87%"}, {"frequency_cm-1": 178, "symmetry": "Ag", "relative_intensity": null, "raman_active": true, "kinetic_energy": "O 71%, Si 18%"}, {"frequency_cm-1": 188, "symmetry": "Bg", "relative_intensity": null, "raman_active": true, "kinetic_energy": "O 80%"}, {"frequency_cm-1": 191, "symmetry": "Bu (⊥ b)", "relative_intensity": 10, "raman_active": false, "kinetic_energy": "O 68%, Si 15%", "motion": "turns Si₂O₇ groups"}, {"frequency_cm-1": 203, "symmetry": "Au (∥ b)", "relative_intensity": 0, "raman_active": false, "kinetic_energy": "O 87%", "motion": "bends Si₂O₇ groups"}, {"frequency_cm-1": 221, "symmetry": "Ag", "relative_intensity": null, "raman_active": true, "kinetic_energy": "O 82%", "motion": "bends Si₂O₇ groups"}, {"frequency_cm-1": 228, "symmetry": "Bg", "relative_intensity": null, "raman_active": true, "kinetic_energy": "O 78%, Si 15%"}, {"frequency_cm-1": 239, "symmetry": "Ag", "relative_intensity": null, "raman_active": true, "kinetic_energy": "O 51%, Mg 46%"}, {"frequency_cm-1": 248, "symmetry": "Au (∥ b)", "relative_intensity": 0, "raman_active": false, "kinetic_energy": "O 96%", "motion": "bends Si₂O₇ groups"}, {"frequency_cm-1": 267, "symmetry": "Au (∥ b)", "relative_intensity": 3, "raman_active": false, "kinetic_energy": "Mg 51%, O 36%"}, {"frequency_cm-1": 287, "symmetry": "Bg", "relative_intensity": null, "raman_active": true, "kinetic_energy": "O 92%", "motion": "bends Si₂O₇ groups"}, {"frequency_cm-1": 315, "symmetry": "Bu (⊥ b)", "relative_intensity": 5, "raman_active": false, "kinetic_energy": "O 76%, Si 17%", "motion": "bends Si₂O₇ groups"}, {"frequency_cm-1": 331, "symmetry": "Bg", "relative_intensity": null, "raman_active": true, "kinetic_energy": "O 66%, Mg 34%", "motion": "bends Si₂O₇ groups"}, {"frequency_cm-1": 347, "symmetry": "Ag", "relative_intensity": null, "raman_active": true, "kinetic_energy": "O 92%", "motion": "bends Si₂O₇ groups"}, {"frequency_cm-1": 361, "symmetry": "Bu (⊥ b)", "relative_intensity": 18, "raman_active": false, "kinetic_energy": "O 62%, Mg 36%"}, {"frequency_cm-1": 366, "symmetry": "Bg", "relative_intensity": null, "raman_active": true, "kinetic_energy": "Mg 47%, O 37%"}, {"frequency_cm-1": 372, "symmetry": "Au (∥ b)", "relative_intensity": 0, "raman_active": false, "kinetic_energy": "O 89%", "motion": "bends Si₂O₇ groups"}, {"frequency_cm-1": 417, "symmetry": "Bu (⊥ b)", "relative_intensity": 17, "raman_active": false, "kinetic_energy": "Mg 48%, O 44%"}, {"frequency_cm-1": 441, "symmetry": "Ag", "relative_intensity": null, "raman_active": true, "kinetic_energy": "O 71%, Si 26%", "motion": "bends Si₂O₇ groups"}, {"frequency_cm-1": 445, "symmetry": "Bu (⊥ b)", "relative_intensity": 51, "raman_active": false, "kinetic_energy": "O 61%, Si 38%", "motion": "bends Si₂O₇ groups"}, {"frequency_cm-1": 450, "symmetry": "Bu (⊥ b)", "relative_intensity": 21, "raman_active": false, "kinetic_energy": "O 82%", "motion": "bends Si₂O₇ groups"}, {"frequency_cm-1": 453, "symmetry": "Au (∥ b)", "relative_intensity": 0, "raman_active": false, "kinetic_energy": "O 69%, Si 31%", "motion": "bends Si₂O₇ groups"}, {"frequency_cm-1": 461, "symmetry": "Au (∥ b)", "relative_intensity": 0, "raman_active": false, "kinetic_energy": "O 97%", "motion": "bends Si₂O₇ groups"}, {"frequency_cm-1": 466, "symmetry": "Bg", "relative_intensity": null, "raman_active": true, "kinetic_energy": "O 88%", "motion": "bends Si₂O₇ groups"}, {"frequency_cm-1": 466, "symmetry": "Ag", "relative_intensity": null, "raman_active": true, "kinetic_energy": "O 99%", "motion": "bends Si₂O₇ groups"}, {"frequency_cm-1": 474, "symmetry": "Au (∥ b)", "relative_intensity": 4, "raman_active": false, "kinetic_energy": "O 84%", "motion": "bends Si₂O₇ groups"}, {"frequency_cm-1": 511, "symmetry": "Ag", "relative_intensity": null, "raman_active": true, "kinetic_energy": "O 55%, Mg 35%", "motion": "bends Si₂O₇ groups"}, {"frequency_cm-1": 514, "symmetry": "Bg", "relative_intensity": null, "raman_active": true, "kinetic_energy": "O 54%, Si 31%", "motion": "bends Si₂O₇ groups"}, {"frequency_cm-1": 546, "symmetry": "Bg", "relative_intensity": null, "raman_active": true, "kinetic_energy": "O 73%", "motion": "bends Si₂O₇ groups"}, {"frequency_cm-1": 547, "symmetry": "Bu (⊥ b)", "relative_intensity": 0, "raman_active": false, "kinetic_energy": "O 55%, Mg 28%, Si 16%", "motion": "bends Si₂O₇ groups"}, {"frequency_cm-1": 556, "symmetry": "Ag", "relative_intensity": null, "raman_active": true, "kinetic_energy": "O 70%, Si 29%", "motion": "bends Si₂O₇ groups"}, {"frequency_cm-1": 563, "symmetry": "Bu (⊥ b)", "relative_intensity": 8, "raman_active": false, "kinetic_energy": "O 69%, Mg 20%", "motion": "bends Si₂O₇ groups"}, {"frequency_cm-1": 566, "symmetry": "Au (∥ b)", "relative_intensity": 24, "raman_active": false, "kinetic_energy": "O 57%, Si 26%, Mg 17%", "motion": "bends Si₂O₇ groups"}, {"frequency_cm-1": 588, "symmetry": "Bg", "relative_intensity": null, "raman_active": true, "kinetic_energy": "O 58%, Mg 30%", "motion": "bends Si₂O₇ groups"}, {"frequency_cm-1": 631, "symmetry": "Au (∥ b)", "relative_intensity": 9, "raman_active": false, "kinetic_energy": "O 51%, Si 48%", "motion": "stretches Si–O symmetrically"}, {"frequency_cm-1": 649, "symmetry": "Ag", "relative_intensity": null, "raman_active": true, "kinetic_energy": "O 53%, Si 47%", "motion": "stretches Si–O symmetrically"}, {"frequency_cm-1": 828, "symmetry": "Bg", "relative_intensity": null, "raman_active": true, "kinetic_energy": "O 85%", "motion": "stretches Si–O"}, {"frequency_cm-1": 830, "symmetry": "Bu (⊥ b)", "relative_intensity": 55, "raman_active": false, "kinetic_energy": "O 85%", "motion": "stretches Si–O"}, {"frequency_cm-1": 897, "symmetry": "Ag", "relative_intensity": null, "raman_active": true, "kinetic_energy": "O 77%, Si 23%", "motion": "stretches Si–O symmetrically"}, {"frequency_cm-1": 901, "symmetry": "Au (∥ b)", "relative_intensity": 6, "raman_active": false, "kinetic_energy": "O 78%, Si 22%", "motion": "stretches Si–O symmetrically"}, {"frequency_cm-1": 917, "symmetry": "Bu (⊥ b)", "relative_intensity": 100, "raman_active": false, "kinetic_energy": "O 55%, Si 45%", "motion": "stretches Si–O antisymmetrically"}, {"frequency_cm-1": 926, "symmetry": "Ag", "relative_intensity": null, "raman_active": true, "kinetic_energy": "O 57%, Si 43%", "motion": "stretches Si–O antisymmetrically"}, {"frequency_cm-1": 933, "symmetry": "Bg", "relative_intensity": null, "raman_active": true, "kinetic_energy": "O 56%, Si 44%", "motion": "stretches Si–O antisymmetrically"}, {"frequency_cm-1": 961, "symmetry": "Bu (⊥ b)", "relative_intensity": 39, "raman_active": false, "kinetic_energy": "O 81%, Si 18%", "motion": "stretches Si–O antisymmetrically"}, {"frequency_cm-1": 962, "symmetry": "Bg", "relative_intensity": null, "raman_active": true, "kinetic_energy": "O 65%, Si 35%", "motion": "stretches Si–O antisymmetrically"}, {"frequency_cm-1": 964, "symmetry": "Au (∥ b)", "relative_intensity": 49, "raman_active": false, "kinetic_energy": "O 54%, Si 45%", "motion": "stretches Si–O antisymmetrically"}, {"frequency_cm-1": 973, "symmetry": "Bu (⊥ b)", "relative_intensity": 0, "raman_active": false, "kinetic_energy": "O 60%, Si 39%", "motion": "stretches Si–O antisymmetrically"}, {"frequency_cm-1": 973, "symmetry": "Ag", "relative_intensity": null, "raman_active": true, "kinetic_energy": "O 53%, Si 46%", "motion": "stretches Si–O antisymmetrically"}, {"frequency_cm-1": 977, "symmetry": "Au (∥ b)", "relative_intensity": 70, "raman_active": false, "kinetic_energy": "O 54%, Si 46%", "motion": "stretches Si–O antisymmetrically"}, {"frequency_cm-1": 977, "symmetry": "Bg", "relative_intensity": null, "raman_active": true, "kinetic_energy": "O 74%, Si 25%", "motion": "stretches Si–O antisymmetrically"}]}, "ground_state": {"method": "r²SCAN", "program": "dft", "energy_above_hull_meV_per_atom": 0, "magnetic_order": "none"}, "notes_on_the_results": {"notes": ["The Born charges, as means over directions and each element's atoms, are 2.64 for Ba, 1.98 for Mg, 2.89 for Si and −1.86 for O. A line's dipole needn't follow from the mean Born charges, since their principal values run from −2.89 to −1.39 for O."]}, "run_times": {"this_property": ["r²SCAN DFPT Γ-point phonons, permittivity and Born charges with their ground state (24 atoms, 30 k-points, further k-points of its own for the field's response): 49 s on 16 vCPUs (AMD EPYC)."]}}